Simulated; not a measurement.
{"formula": "NaP4N7", "space_group": "C2/c", "property": "orbital make-up of the electronic states", "method": {"name": "r²SCAN, with Löwdin's projections of the states", "program": "our DFT code", "known_error": "In our tests on 61 crystals, our DFT code and VASP agreed within 0.05 eV on a centre and 1 point on a share nine times in ten, but another choice of orbitals often changes a share by 10 to 60% of itself, and typically moves a centre by 0.1 eV, or by 0.3 for an early metal's d and 0.7 for a metal's p."}, "notes": ["Our DFT code projects the states on free atoms' orbitals, made orthogonal by Löwdin's method, and our own script averages over energy, so counts and shares are approximate.", "A shell's centre is the mean energy of the middle 80% of its filled states, over all its element's atoms, and its marks are the means around their 10% and 90% points. Its count includes its share of the bonds, so a formally empty shell has one too.", "Energies are from the valence-band top, and states are counted down to −12 eV. A shell may have gaps between its marks, so its centre is a mean and needn't be a level. Weight in a distant band can pull a mark far out, and the centre too.", "The shares of the highest filled and the lowest empty state are means over any states that are degenerate with them. Those within 0.3 eV can differ, since a flatter band nearby can outweigh that state.", "The remaining notes are on the crystal's structure and ground state.", "The gap in r²SCAN is typically 20 to 30% too narrow, by our tests."], "caution": "Some of these results are doubtful; see the notes after them.", "values": {"filled_shells": {"P 3p": {"electrons_per_atom": 1.5, "centre_eV": -7.14, "lower_mark_eV": -10.1, "upper_mark_eV": -2.8}, "N 2p": {"electrons_per_atom": 4.4, "centre_eV": -3.75, "lower_mark_eV": -8.9, "upper_mark_eV": -0.8}}, "shares_within_0.3_eV_of_the_valence_band_top_percent": {"N 2p": 90, "P 3p": 5, "the rest": 5}, "shares_within_0.3_eV_of_the_conduction_band_bottom_percent": {"P 3p": 49, "N 2p": 9, "the rest": 41}, "shares_of_the_highest_filled_state_percent": {"N 2p": 91, "P 3p": 5, "the rest": 4}, "shares_of_the_lowest_empty_state_percent": {"P 3p": 51, "N 2p": 7, "the rest": 42}}, "structure": {"cell": {"a": 12.333, "b": 8.525, "c": 5.146, "beta": 102.67}, "sites": [["Na", "4e", 0, 0.2069, 0.25], ["P", "8f", 0.1225, 0.4188, 0.7864], ["P", "8f", 0.1724, 0.0771, 0.8015], ["N", "4e", 0, 0.521, 0.25], ["N", "8f", 0.1303, 0.0488, 0.07], ["N", "8f", 0.1425, 0.2491, 0.6881], ["N", "8f", 0.1845, 0.4515, 0.1081]], "relaxed_in": "r²SCAN", "starting_structure": "a calculated one from the Materials Project"}, "ground_state": {"method": "r²SCAN", "program": "our DFT code", "energy_above_hull_meV_per_atom": 0, "magnetic_order": "none"}, "notes_on_the_results": {"notes": ["What a shell has below the lowest energy that is counted, as in the 2s bands of N, O and F, is left out, so its count can be short. That limit may run through a band here, so the marks and centres of P 3p may depend on it.", "The rest of the states lies in shells that aren't named, such as most elements' outer s, or in no orbital, as between the atoms. At the conduction-band bottom it is so large that the named shells are a poor description. Most metals' empty p shells aren't projected on, so their neighbours' counts and shares take in part of that weight."]}, "run_times": {"this_property": ["Our DFT code, r²SCAN single point with density of states (24 atoms, 80 k-points, 704-point k-mesh for the density of states): 28 s on 16 vCPUs (AMD EPYC)."]}}